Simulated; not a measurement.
{"formula": "BaSnS3", "space_group": "Pnma", "property": "point defect", "of": {"defect": "interstitial S"}, "method": {"name": "r²SCAN+rVV10 supercell at one k-point, searched from several starting structures in PBEsol, corrected for its size, and set against HSE06's band edges", "program": "VASP 6.6.1, with our DFT code for the band edges and the permittivity, and pydefect 0.10.1 for the correction"}, "notes": ["Charges from +2 to −2 were calculated, in a supercell of 80 atoms whose images lie 11.6 Å apart. There, at one mean-value k-point, away from Γ, VASP relaxed 16 defect structures with PBEsol, and then, with r²SCAN+rVV10, the best at each charge that the defect held. A relaxation stops, often at its first step in the second functional, once it is predicted to gain under 4 meV more in the first or 8 meV in the second, and that gain is counted. One that runs out of steps may have up to 50 meV left. The size correction (after Kumagai and Oba) uses a static permittivity of 12 to 20 by axis.", "The remaining notes are on the crystal's structure and ground state.", "The gap in r²SCAN+rVV10 is typically 20 to 30% too narrow, by our tests."], "caution": "Some of these results are doubtful; see the notes after them.", "structure": {"cell": {"a": 8.533, "b": 3.933, "c": 14.56}, "sites": [["Ba", "4c", 0.0775, 0.25, 0.174], ["Sn", "4c", 0.3322, 0.25, 0.9427], ["S", "4c", 0.21, 0.25, 0.7903], ["S", "4c", 0.3387, 0.25, 0.5025], ["S", "4c", 0.4719, 0.25, 0.1011]], "relaxed_in": "r²SCAN+rVV10", "starting_structure": "a calculated one from the Materials Project"}, "values": {"host_band_gap_eV": 1.69, "stable_charges": [2, 1, 0], "transition_levels": [{"charges": "+2/+1", "above_valence_band_eV": 0.29, "below_conduction_band_eV": 1.4}, {"charges": "+1/0", "above_valence_band_eV": 0.88, "below_conduction_band_eV": 0.81}], "formation_energy_with_fermi_level_at_valence_band_top_eV": {"+2": 0.44, "+1": 0.73, "0": 1.61}, "formation_energy_with_fermi_level_in_mid_gap_eV": 1.57, "growth_for_these_energies": {"favours_the_defect": "most", "chemical_potentials_from_elements_at_0_K_eV": {"S": 0.0}, "in_equilibrium_with": ["elemental S"]}, "opposite_growth": {"chemical_potentials_from_elements_at_0_K_eV": {"S": -0.71}, "in_equilibrium_with": ["solid Ba₂SnS₄ from the Materials Project", "solid BaSn₂S₃ from the Materials Project"], "adds_to_formation_energy_eV": 0.71}, "unpaired_electrons": {"+2": 0, "+1": 1, "0": 0}, "capture_of_a_carrier": {"charge_before": 0, "captures": "hole", "zero_phonon_line_eV": 0.88, "relaxation_energy_eV": 0.61, "mean_phonon_energy_meV": null, "huang_rhys_factor": null, "classical_barrier_to_nonradiative_capture_eV": null, "emission_peak_if_radiative_eV": null, "emission_width_at_300_K_eV": null}}, "ground_state": {"method": "r²SCAN+rVV10", "program": "our DFT code", "energy_above_hull_meV_per_atom": 0, "magnetic_order": "none"}, "notes_on_the_results": {"notes": ["Aligned by the mean electrostatic potential, HSE06's valence-band top lies 0.37 eV below r²SCAN+rVV10's, and its conduction-band bottom 0.16 eV above r²SCAN+rVV10's, whose gap is 1.16 eV with the supercell's settings. These values leave out spin–orbit coupling, which hardly changes the ground state's gap. Unless it is said below, a deep level stays put while those edges move, so its depth changes by that edge's shift.", "No negative state was found to be stable in the gap (though the crossing (0/−1) lies only 0.07 eV inside the conduction band).", "At a charge of 0, it has 1 S at 2.04 Å, and one S atom has moved 0.9 Å away from it. At a charge of +1, with one unpaired electron and 71% of the atoms' spin on four S, it has 1 S at 1.97 Å, and one S atom has moved 0.8 Å away from it. At a charge of +2, it has 2 S at 2.02 to 2.13 Å, and one S atom has moved 0.7 Å off its site.", "At a charge of −2 it or the atoms near it can rearrange, but the best such structure that was found misses being stable by 0.50 eV where it comes nearest: it has 2 S at 2.26 to 2.35 Å and 1 Sn at 2.42 Å.", "At a charge of 0 the defect can capture a hole from the valence-band top, which frees 0.88 eV. The atoms then rearrange, by 44.7 amu^½ Å in mass-weighted distance, and give 0.61 eV to phonons, so the emission peaks at 0.26 eV. Of that relaxation, 0.10 eV is the correction for the cell's size, mostly for the ions' polarisation beyond it. The motion and its forces are only those within the cell. An atom moves by 1.5 Å or more, so that distance is too long if a like site lies nearer. By the forces that set off that motion, the phonons' mean energy is 14 meV, and so the Huang–Rhys factor is 43. That makes the band 0.22 eV wide at half its height in the cold, and 0.43 eV at 300 K. The two states' parabolas cross 0.03 eV up, which is the classical barrier to capture without light. Any error in HSE06's gap passes into these energies. One pair of parabolas doesn't describe so long a move, so the phonons' energy, the Huang–Rhys factor and the barrier can't be trusted. By these energies so much of what the capture frees goes to phonons that it would hardly give light, so its peak and width are only for information. In our tests in GaN, this method's emission peaks were 0.15 to 0.9 eV too low.", "That near the valence-band top, and at so high a charge, (+2/+1) may not lie in the gap at all, given the error of the correction for the cell's size.", "These numbers aren't settled, and are only for information. With the Fermi level at the valence-band top, the formation energy came out at 3.36 eV at a charge of −1 and 5.48 eV at −2.", "The level (+2/+1) lies inside r²SCAN's own valence band, and would leave the gap if it moved with that edge to HSE06's. Each charge's spin was chosen at a k-point that splits degenerate levels, and in PBEsol unless another came close there, so a higher one may be the true one. Only its likeliest places were calculated, so a lower one may have been missed. Only the nearest neighbours are listed, so longer bonds may be left out."], "on_the_method": {"known_error": "This sort of defect wasn't checked systematically, but donors' levels deeper than 0.1 eV were 0.4 eV from measured ones on average, and anion vacancies' 0.6 eV; formation energies were 0.5 eV off for Schottky and Frenkel pairs, nearly all in halides, and a like calculation of neutral oxygen vacancies was 0.8 eV off."}}, "run_times": {"this_property": ["Our DFT code, r²SCAN single point, 2 runs (20 atoms): 16 s (20 k-points) and 21 s (84 k-points) on 4 vCPUs (AMD EPYC).", "Our DFT code, r²SCAN single point with band energies, 2 runs (20 atoms, 20 k-points): 7 s (bands at 25 k-points) and 12 s (bands at 46 k-points) on 16 vCPUs (AMD EPYC).", "Our DFT code, r²SCAN single point with band energies (20 atoms, 20 k-points, bands at 7 k-points): 9 s on 4 vCPUs (AMD EPYC).", "Our DFT code, HSE06 single point with band energies (20 atoms, 32 k-points, bands at 4 k-points): 2.7 min on 32 vCPUs (AMD EPYC).", "Our DFT code, r²SCAN single point with band energies (20 atoms, 42 k-points, bands at 4 k-points): 19 s on 4 vCPUs (AMD EPYC).", "Our DFT code, r²SCAN DFPT Γ-point phonons, permittivity and Born charges with their ground state (20 atoms, 48 k-points, further k-points of its own for the field's response): 87 s on 16 vCPUs (AMD EPYC).", "pydefect, finite-size charge corrections, 17 runs: 2 to 3 s each on 4 vCPUs, summing to 38 s.", "Its runs, timed or not, include those on the perfect crystal, and any on an element, but not those behind its hull of competing phases."]}}